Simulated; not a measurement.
{"formula": "KZrF5", "space_group": "P-1", "property": "spin–orbit splittings at the band edges", "method": {"name": "r²SCAN with spin–orbit coupling", "program": "dft", "known_error": "In our tests on 11 semiconductors with no atom heavier than tellurium, r²SCAN's split-off energies were typically 5% under the measured ones (in Carrier and Wei, arXiv:cond-mat/0403409), while its gaps are usually too narrow, and its spin splittings have had only one test against measurement (Sakano et al., arXiv:1205.3005)."}, "notes": ["The bands, and so the gap, were made self-consistent with spin–orbit coupling, with no atom moved.", "The crystal has an inversion, which with time reversal keeps every level twofold, so no band's spins are split.", "Coordinates of k are in the reciprocal axes of the conventional cell.", "The remaining notes are on the crystal's structure and ground state.", "The gap of a halide in r²SCAN is typically 25 to 35% too narrow, by our tests."], "values": {"r²SCAN_gap_without_the_coupling_eV": 6.54, "r²SCAN_gap_with_the_coupling_eV": 6.54, "valence_top_at": "zone-boundary point k = (0, 0.5, 0)", "conduction_bottom_at": "zone-boundary point k = (0, 0.5, 0)", "valence_spin_splitting_meV": 0, "valence_spin_splitting_coefficient_α_eV_Å": 0, "conduction_spin_splitting_meV": 0, "conduction_spin_splitting_coefficient_α_eV_Å": 0}, "structure": {"cell": {"a": 7.367, "b": 8.462, "c": 10.668, "alpha": 75.66, "beta": 72.06, "gamma": 66.34}, "sites": [["K", "2i", 0.2145, 0.0057, 0.2711], ["K", "2i", 0.2459, 0.6521, 0.5709], ["K", "2i", 0.2763, 0.314, 0.928], ["Zr", "2i", 0.2177, 0.5273, 0.244], ["Zr", "2i", 0.2418, 0.8342, 0.9313], ["Zr", "2i", 0.2658, 0.1595, 0.5811], ["F", "2i", 0.0779, 0.7367, 0.3609], ["F", "2i", 0.0925, 0.0562, 0.0391], ["F", "2i", 0.1113, 0.3865, 0.699], ["F", "2i", 0.1278, 0.6296, 0.0538], ["F", "2i", 0.1541, 0.3349, 0.2109], ["F", "2i", 0.1653, 0.0033, 0.5301], ["F", "2i", 0.1672, 0.3705, 0.4379], ["F", "2i", 0.1862, 0.057, 0.7795], ["F", "2i", 0.1895, 0.7494, 0.7944], ["F", "2i", 0.3218, 0.74, 0.1241], ["F", "2i", 0.4369, 0.5037, 0.3267], ["F", "2i", 0.4673, 0.923, 0.9036], ["F", "2i", 0.4803, 0.2245, 0.61], ["F", "2i", 0.4905, 0.3885, 0.1113], ["F", "2i", 0.4872, 0.0959, 0.396]], "relaxed_in": "r²SCAN", "starting_structure": "a measured one from the Crystallography Open Database"}, "ground_state": {"method": "r²SCAN", "program": "dft", "energy_above_hull_meV_per_atom": 0, "magnetic_order": "none"}, "notes_on_the_results": {"notes": ["Without the coupling, neither edge is a threefold level that lies clear of the other bands, so no split-off energy is given."]}, "run_times": {"this_property": ["r²SCAN+SOC single point with band energies (42 atoms, 18 k-points, with a search for the band edges over many further k-points): 49 s on 16 vCPUs (AMD EPYC)."]}}